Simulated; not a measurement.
{"formula": "YRu2CP", "space_group": "Cmcm", "property": "band gap", "method": {"name": "HSE06, without phonons or spin–orbit coupling", "program": "dft", "known_error": "In our tests HSE06 closed several narrow gaps, of up to 0.3 eV, and an optical one of 0.75 eV. A zero can also be false where the real crystal has a lower symmetry."}, "values": {"band_gap_eV": 0.0}, "structure": {"cell": {"a": 3.776, "b": 10.971, "c": 7.029}, "sites": [["Y", "4c", 0, 0.456, 0.25], ["Ru", "8f", 0, 0.1655, 0.0534], ["C", "4a", 0, 0, 0], ["P", "4c", 0, 0.7313, 0.25]], "relaxed_in": "r²SCAN", "starting_structure": "a calculated one from the Materials Project"}, "ground_state": {"method": "r²SCAN", "program": "dft", "energy_above_hull_meV_per_atom": 0, "band_gap_eV": 0.0, "magnetic_order": "none"}, "run_times": {"this_property": ["HSE06 single point with band energies (10 atoms, 96 k-points, bands at 8 k-points): 22 s on 16 vCPUs (AMD EPYC)."]}}